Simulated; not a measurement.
{"formula": "Fr2NaIrF6", "space_group": "Fm-3m", "property": "refractive index and optical absorption", "method": {"name": "r²SCAN by independent particles, moved to HSE06's gap, without excitons, local fields, phonons or spin–orbit coupling", "program": "dft", "known_error": "In our tests on 54 crystals with direct gaps over 1.2 eV, it missed the refractive index measured below the gap by 3% on average, while Abbe numbers were about a quarter too high, and absorption near the edge was often only half the measured."}, "notes": ["If p, d or f levels of Ir form a band edge, spin–orbit coupling mixes them, which can brighten a weak or forbidden transition, though not one that parity forbids.", "If this gap lies between the filled and the empty d levels of Ir, excitations within that shell can absorb light far below it.", "The onsets share the error of HSE06's gap. We have no test on such crystals, and in our tests on nine compounds of Pd, Pt or Ir without moments, none an oxide, fluoride or chloride, HSE06 missed the measured gap by 0.3 eV on average, either way.", "The remaining notes are on the crystal's structure and ground state.", "Nearly all the compounds of Fr from which the hull is built are copies of like elements' compounds, so a missing competing phase is likelier than usual.", "In our tests on compounds of Rh, Ir, Pd, Pt or Au with oxygen or a halogen, the gap in r²SCAN was typically 30 to 50% narrower than HSE06's, which may itself be too wide.", "With spin–orbit coupling a gap in r²SCAN is usually too narrow, so it needn't be nearer the real one than the gap without."], "caution": "Some of these results are doubtful; see the notes after them.", "values": {"refractive_index_at_long_wavelengths": 1.62, "electronic_permittivity": 2.63, "refractive_index_at_589_nm": 1.63, "abbe_number": 75, "onset_of_direct_absorption_at_1_per_μm_eV": 4.85, "onset_above_band_gap_eV": 0.43, "onset_of_direct_absorption_at_10_per_μm_eV": 8.51, "direct_absorption_at_589_nm_per_μm": 0, "efficiency_of_an_ideal_solar_cell_0.5_μm_thick_by_direct_absorption_percent": 0.0}, "structure": {"cell": {"a": 8.887}, "sites": [["Fr", "8c", 0.25, 0.25, 0.25], ["Na", "4a", 0, 0, 0], ["Ir", "4b", 0.5, 0.5, 0.5], ["F", "24e", 0.271, 0, 0]], "relaxed_in": "r²SCAN", "starting_structure": "a guess, made by putting other elements into another crystal's structure, with its cell estimated from like compounds, by learned potentials and a fit to DFT's volumes"}, "ground_state": {"method": "r²SCAN", "program": "dft", "energy_above_hull_meV_per_atom": 2, "magnetic_order": "none"}, "notes_on_the_results": {"notes": ["Every transition is moved up by 1.62 eV, which makes the least direct gap 4.42 eV, as in HSE06. That is also its band gap.", "The transition across r²SCAN's least direct gap, at X, is forbidden or nearly so: its Kane energy 2|p|²/m is under 0.01 eV. No transition at that point up to 3.0 eV higher has a mean Kane energy of 1 eV.", "Direct absorption that is under 1 per μm, but can still matter in a thick piece, begins at the least direct gap of 4.42 eV.", "Up to 11 eV, the mean ε₂, smoothed by 0.1 eV, has peaks of 1.1 at 8.8 eV and 7.8 at 9.6 eV.", "Spin–orbit coupling, which is left out, narrows the least direct gap by 0.31 eV, and may move the onsets by as much."]}, "run_times": {"this_property": ["HSE06 single point with band energies (10 atoms, 4×4×4 k-mesh, bands at 1 k-point): 9 s on 16 vCPUs (AMD EPYC).", "r²SCAN single point with independent-particle optics, 2 runs (10 atoms, 5×5×5 k-mesh): 7 s (1 k-point for the optics, 23 empty bands) and 42 s (41 empty bands, k·p interpolation between the k-points) on 4 vCPUs (AMD EPYC).", "Together these used 5.7 vCPU-minutes."]}}